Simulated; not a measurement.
{"formula": "Cs3KAu2Sb2", "space_group": "Pm", "property": "electric field gradients and quadrupole couplings", "method": {"name": "r²SCAN+rVV10", "program": "dft", "known_error": "These runs use's own PAW data, which differ from the ground state's."}, "notes": ["The gradients are for atoms at rest. Vzz is the tensor's principal value of largest size. A coupling is the size of eQVzz/h, for the isotope's tabulated quadrupole moment Q (Stone, IAEA, INDC(NDS)-0833, 2021). A site's number counts its element's sites in the structure's order.", "Spin–orbit coupling is left out, which can move the gradients at and beside Au and Sb. In our tests it moved some heavy elements' by next to nothing, and Bi's in Bi₂Se₃ by over half.", "The remaining notes are on the crystal's structure and ground state.", "Without spin–orbit coupling, a narrow gap in r²SCAN+rVV10 of a compound of Sb, Te, Hg or Tl can be too wide as well as too narrow."], "caution": "The crystal's structure or ground state is in some doubt; see the notes after the results.", "structure": {"cell": {"a": 6.503, "b": 6.98, "c": 7.334, "beta": 110.34}, "sites": [["Cs", "1a", 0, 0, 0], ["Cs", "1a", 0.3583, 0, 0.6839], ["Cs", "1b", 0.0605, 0.5, 0.2926], ["K", "1b", 0.7158, 0.5, 0.6075], ["Au", "2c", 0.5257, 0.2517, 0.1564], ["Sb", "1a", 0.7572, 0, 0.4168], ["Sb", "1b", 0.3199, 0.5, 0.8789]], "relaxed_in": "r²SCAN+rVV10", "starting_structure": "a calculated one from the Open Quantum Materials Database"}, "values": {"sites": {"Cs1": {"Vzz_1e21_V_per_m2": -6.34, "asymmetry": 0.65, "isotope": "133Cs", "quadrupole_coupling_size_MHz": 0.526, "highest_NQR_line_MHz": 0.108}, "Cs2": {"Vzz_1e21_V_per_m2": 2.1, "asymmetry": 0.54, "isotope": "133Cs", "quadrupole_coupling_size_MHz": 0.174, "highest_NQR_line_MHz": 0.036}, "Cs3": {"Vzz_1e21_V_per_m2": -5.99, "asymmetry": 0.65, "isotope": "133Cs", "quadrupole_coupling_size_MHz": 0.497, "highest_NQR_line_MHz": 0.102}, "K": {"Vzz_1e21_V_per_m2": 0.115, "asymmetry": 0.11, "isotope": "39K", "quadrupole_coupling_size_MHz": 0.167, "highest_NQR_line_MHz": 0.084}, "Au": {"Vzz_1e21_V_per_m2": -51.6, "asymmetry": 0.13, "Vzz_axis": "towards a neighbouring Sb", "isotope": "197Au", "quadrupole_coupling_size_MHz": 682, "highest_NQR_line_MHz": 342}, "Sb1": {"Vzz_1e21_V_per_m2": -17.2, "asymmetry": 0.4, "isotope": "121Sb", "quadrupole_coupling_size_MHz": 226, "highest_NQR_line_MHz": 65.8}, "Sb2": {"Vzz_1e21_V_per_m2": -10.4, "asymmetry": 0.02, "isotope": "121Sb", "quadrupole_coupling_size_MHz": 136, "highest_NQR_line_MHz": 40.8}}}, "ground_state": {"method": "r²SCAN+rVV10", "program": "dft", "energy_above_hull_meV_per_atom": 10, "magnetic_order": "none"}, "notes_on_the_results": {"notes": ["Among the atoms of Au, Vzz lies along 2 different directions.", "By Löwdin's projections in the DFT code, Au's d orbitals hold 9.73 electrons, and dxy + dx²−y² − (dxz + dyz)/2 − dz² is +0.13, with z along the axis of Vzz. These counts move charge from anions to cations, so they compare only between sites with like neighbours, and to about 0.03 electron. A positive imbalance makes Vzz more positive, but uneven p orbitals, which aren't counted, often outweigh it.", "The gradient at Au is less sure than the known error says. Those of linear gold(I) were 11 to 38% too small, and those of square-planar gold(III) up to 1.9 mm/s off, most of all where the measured one is near zero.", "The remaining notes are on the crystal's structure and ground state.", "The crystal's relaxation moved far from the starting structure."]}, "run_times": {"this_property": ["r²SCAN+rVV10 single point with electric field gradients (8 atoms, 120 k-points): 65 s on 4 vCPUs (Intel Xeon).", "r²SCAN+rVV10 single point (8 atoms, 120 k-points): 74 s on 4 vCPUs (Intel Xeon).", "Together these used 9.3 vCPU-minutes."]}}